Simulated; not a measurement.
{"formula": "Li2Pb2CuB4O10", "space_group": "C2/c", "property": "magnetic ground state among collinear orders", "method": {"name": "r²SCAN", "program": "dft", "known_error": "On insulators without a U in our tests, it told rightly whether a magnet has a net moment or is an antiferromagnet in 124 of 135, missed measured ordered moments by 0.4 μB on average, and gave an order to 9 of 22 that really have none. Its competing phases and elements may have used one too. Put on one zero, their energies agreed within 0.13 meV per atom in nine of ten, but about one magnetic run in fifty ended in another state."}, "notes": ["The moments are spins alone, and a site's is that within a sphere whose radius is about 0.4 of its atom's shortest bond.", "A label such as O4 counts that element's sites, in the structure's order.", "The values with spin–orbit coupling rest on a further run, with no atom moved and the spins started along c. All the others leave it out.", "r²SCAN binds monovalent Cu in oxides too weakly against divalent Cu and the metal, by about 0.1 eV for each Cu atom in our test against measurement. So it makes Cu₂O unstable against CuO and Cu, though the real one is stable."], "caution": "Some of these results are doubtful; see the notes after them.", "values": {"magnetic_order": "antiferromagnetic", "kind_of_order_is_decided_in_this_method": false, "net_moment_μB_per_formula_unit": 0.0, "site_moments_μB": {"Cu": [0.68, -0.68], "O4": [0.06, -0.06], "O5": [0.06, -0.06]}, "with_spin_orbit": {"sizes_of_spin_moments_μB": {"Cu": 0.68}}, "without_it_on_the_same_k_points": {"sizes_of_spin_moments_μB": {"Cu": 0.68}}, "list_of_orders": [{"order": "spins opposed in none of the Cu–Cu pairs at 4.82 Å, all at 7.17 Å and none at 7.36 Å", "energy_meV_per_magnetic_atom": -0.1}, {"order": "spins opposed in all of the Cu–Cu pairs at 4.82 Å, none at 7.17 Å and half at 7.36 Å", "energy_meV_per_magnetic_atom": -0.1}, {"order": "the ground state's order (spins opposed in none of the Cu–Cu pairs at 4.82 Å, all at 7.17 Å and all at 7.36 Å)", "energy_meV_per_magnetic_atom": -0.1}, {"order": "spins opposed in all of the Cu–Cu pairs at 4.82 Å, half at 7.17 Å and half at 7.36 Å", "energy_meV_per_magnetic_atom": -0.1}, {"order": "parallel spins", "energy_meV_per_magnetic_atom": 0}]}, "structure": {"cell": {"a": 16.764, "b": 4.816, "c": 13.904, "beta": 125.17}, "sites": [["Li", "8f", 0.1845, 0.1858, 0.1336], ["Pb", "8f", 0.0321, 0.1783, 0.6397], ["Cu", "4c", 0.25, 0.25, 0], ["B", "8f", 0.1256, 0.2918, 0.4795], ["B", "8f", 0.1514, 0.3166, 0.3179], ["O", "8f", 0.0833, 0.1208, 0.518], ["O", "8f", 0.1165, 0.1899, 0.3786], ["O", "8f", 0.1262, 0.1977, 0.2154], ["O", "8f", 0.1678, 0.4649, 0.03], ["O", "8f", 0.2027, 0.4429, 0.8549]], "relaxed_in": "r²SCAN", "starting_structure": "a calculated one from the Materials Project"}, "ground_state": {"method": "r²SCAN", "program": "dft", "energy_above_hull_meV_per_atom": 8}, "notes_on_the_results": {"notes": ["By their coarse meshes of k-points, the list's energies can be several meV off.", "The lowest orders that were compared lie within 1 meV per magnetic atom of each other, so in this method the crystal would order only below about 10 K, if at all, unless other pairs of spins couple more strongly.", "The magnetic order is undecided, since the lowest states are too close to rank with confidence. One of them has a net moment of 1.0 μB per formula unit, and the values are for another. Spins are parallel out to 4.82 Å, and opposed in all of the Cu–Cu pairs at 7.17 Å and in all at 7.36 Å. The spins form alternating (001) layers, 5.7 Å apart.", "This is the lowest state found from nine collinear starts. The list's distances and energies, per Cu, are from rougher runs with fewer k-points, on the structure relaxed from parallel spins. With the full k-points, and relaxed only where that promised a gain, this state lies 0.1 meV per Cu below parallel spins. Relaxing this order promised next to no gain, so its structure is the one to which the parallel start relaxed. The gap depends on the order: in r²SCAN and on the same k-points, another state, with a net moment of 1.0 μB per formula unit, has a gap that is 0.12 eV narrower. The list leaves out further states, from −0.1 up.", "Without a U, the gap in r²SCAN of a compound with moments on an open d shell can be several times too narrow."]}}